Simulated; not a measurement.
{"formula": "Y2PdAu", "space_group": "P2_1/m", "property": "optical response and colour of a metal", "method": {"name": "r²SCAN", "program": "dft", "known_error": "In our tests on 21 metals, its reflectance near 633 nm missed the measured one by 4 percentage points in the median, but by 19 to 28 in copper, TiN and AuAl₂, and in an earlier test by 38 in VN."}, "notes": ["The spectrum is that of independent particles, without local fields or spin–orbit coupling. The free electrons' damping isn't calculated, but taken as 0.1 eV. The transitions between bands are smeared by 0.1 eV, and their lifetimes, which would smooth peaks and dips, are left out.", "A reflectance is a flat surface's at normal incidence, and the colour is that of its mirror reflection in daylight. They and ε are means over polarisations. The film is free-standing and has that mean ε, and the sunlight is AM1.5G. The sphere is far smaller than the wavelength, and a value for a range is a mean over photon energy.", "r²SCAN puts the filled d bands of Au too high, so any transitions from them begin too low, in a true metal by some tenths of an eV.", "The lowest plasmon is taken as the first energy at which ε₁ rises through zero with an ε₂ under 2, or under 5 if that zero is sharp. The strongest peak of energy loss can lie far higher. Over 8 eV ε₁ often grazes zero, so the plasmon can be many eV wide, and another zero could have counted. Its energy hasn't been tested against measurement."], "caution": "The crystal's structure or ground state is in some doubt; see the notes after the results.", "structure": {"cell": {"a": 5.649, "b": 4.608, "c": 7.552, "beta": 109.77}, "sites": [["Y", "2e", 0.2204, 0.25, 0.4319], ["Y", "2e", 0.2284, 0.25, 0.9299], ["Pd", "2e", 0.6705, 0.25, 0.2936], ["Au", "2e", 0.6705, 0.25, 0.7917]], "relaxed_in": "r²SCAN", "starting_structure": "a calculated one from the Alexandria database"}, "values": {"unscreened_plasma_energy_of_free_electrons_eV": 3.95, "least_unscreened_plasma_energy_over_polarisations_eV": 3.15, "polarisation_of_plasmon_and_onset": "in the direction in which the crystal conducts best", "lowest_plasmon_eV": 11.99, "interband_onset_eV": null, "reflectance_percent": {"450 nm": 43, "550 nm": 48, "633 nm": 55, "650 nm": 58}, "permittivity_at_633_nm": {"ε1": -5.5, "ε2": 10}, "interband_ε2": {"0.5 eV": 53, "0.75 eV": 56, "1 eV": 35, "1.25 eV": 27, "1.5 eV": 18, "2 eV": 10, "3 eV": 6.7, "5 eV": 5.3}, "plasmonic_quality_−ε1/ε2_at_633_nm": 0.54, "colour_CIELAB": {"L*": 76, "a*": 1, "b*": 7, "C*": 7}, "sunlight_absorbed_by_an_opaque_piece_percent": 39, "daylight_through_a_10_nm_film_percent": 39, "width_of_hyperbolic_range_eV": 0.0, "absorption_of_a_small_sphere_in_water_um2_per_um3": {"400 to 700 nm": 27, "700 to 1350 nm": 6.2}, "mean_interband_ε2_from_800_to_2500_nm": 37}, "ground_state": {"method": "r²SCAN", "program": "dft", "energy_above_hull_meV_per_atom": 0, "magnetic_order": "none"}, "notes_on_the_results": {"notes": ["The free electrons' plasma energy is 3.95 eV (4.4 along b, 4.2 along c and 3.1 perpendicular to the bc plane). The plasmon is given for light polarised in the direction in which the crystal conducts best. That polarisation's ε₁ first rises through zero at 2.40 eV, but with an ε₂ of 7.1 that is too damped to count as a plasmon. The lowest zero that is sharp, or has little loss, is the plasmon at 11.99 eV.", "For light polarised in the direction in which the crystal conducts best, the ε₂ of the transitions between bands is already over 1 at 0.3 eV, the lowest energy that is looked at, so no onset is given. A clear window, in which it stays under 1 just above the plasmon, is looked for only where the plasmon lies under 5 eV.", "At 633 nm, by axis, ε is −7.5 + 12i nearly perpendicular to the bc plane, −7.1 + 11i at 3° from c and −1.9 + 7.9i along b. Depending on the polarisation, the reflectance runs from 44 to 61%, a contrast of 17 points.", "The absorption of a small sphere of it in water has no strong, clear peak between 0.5 and 5 eV, but rises to 74 μm² per μm³ by 5 eV. The sphere's plasmon needs ε₁ near −3.5 and a small ε₂.", "From 4.15 eV to 5.33 eV, ε₁ is negative for one polarisation and positive for another, and that is the widest of several such stretches. But to count as hyperbolic it has to be larger in size than ε₂ in both, and no such range is 0.05 eV wide. Within that stretch it comes nearest at 5.13 eV, where ε is −0.57 + 4.7i along b and 0.67 + 5.8i at 10° from a.", "The remaining notes are on the crystal's structure and ground state.", "Learned potentials relaxed some other structures of this formula and put them higher, and DFT didn't calculate them, so one may still be lower."]}, "run_times": {"this_property": ["r²SCAN single point with independent-particle optics (8 atoms, 324 k-points, 143 bands, k·p interpolation between the k-points): 2.9 min on 4 vCPUs (AMD EPYC)."]}}